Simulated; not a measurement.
{"formula": "LaCo3SiB", "space_group": "P6/mmm", "property": "magnetocrystalline anisotropy and orbital moments", "method": {"name": "r²SCAN with spin–orbit coupling, in the projected form, by second variation, summed by tetrahedra, without the spins' canting", "program": "dft", "known_error": "On 20 ferromagnetic metals in our tests, given their measured structures and orders, it had the measured easy direction for 16 and the anisotropy constant within a factor of two for 10, but another order can reverse its sign. r²SCAN has no unique form for spins that can tilt. On 60 random magnets with small cells, in the DFT code but with smearing, older PAW data and coarser k-meshes, the spin–orbit part in its multicollinear form, which we trust less, differed from the projected form's by a median of 21%, and had the other sign for 6."}, "notes": ["The anisotropy is for 0 K, and includes the dipolar energy. We haven't tested the orbital moments against measurements.", "An element's sites are numbered as they come in the structure.", "The remaining notes are on the crystal's structure and ground state.", "r²SCAN puts the magnetic metals Cr, Fe and Co too low in energy beside many of their compounds, so one that has been made can seem unstable, most of all where that element is among its competing phases."], "caution": "The crystal's structure or ground state is in some doubt; see the notes after the results.", "structure": {"cell": {"a": 5.25, "c": 6.378}, "sites": [["La", "1a", 0, 0, 0], ["La", "1b", 0, 0, 0.5], ["Co", "6i", 0.5, 0, 0.2837], ["Si", "2c", "1/3", "2/3", 0], ["B", "2d", "1/3", "2/3", 0.5]], "relaxed_in": "r²SCAN", "starting_structure": "a calculated one, made by putting other elements into a structure from the Materials Project or the Crystallography Open Database and relaxing it with the learned potential PET-OMat"}, "values": {"anisotropy_constant_MJ_per_m3": -0.14, "anisotropy_energy_meV_per_magnetic_atom": -0.022, "easy_plane_at_right_angles_to": "c", "direction_is_clear_of_the_k_point_error": false, "orbital_moments_μB": {"spins along c": {"La2": -0.002, "Co": 0.005}, "spins along a": {"La2": -0.005, "Co": 0.009}}}, "ground_state": {"method": "r²SCAN", "program": "dft", "energy_above_hull_meV_per_atom": 55, "magnetic_order": "antiferromagnetic"}, "notes_on_the_results": {"notes": ["In the calculated order, spins are parallel out to 2.76 Å, and opposed in all of the Co–Co pairs at 3.62 Å and in none at 3.81 Å. The real crystal's pattern can be another.", "Spin–orbit coupling is added to the collinear state by second variation. In r²SCAN the spin moments within atomic spheres are La2 ±0.08, Co ±0.34, B ±0.04 μB.", "The spins come out lying in the plane at right angles to c. Along c they cost 0.0216 meV per magnetic atom more, so K = −0.136 MJ/m³, to within about 0.071 from the k-points and how they are summed. K is too near its error, so which direction is easier isn't settled.", "In meV per magnetic atom, the energy along a less that along c is made of −0.0264 from spin–orbit coupling in second variation with smearing, +0.0059 from removing the smearing and −0.0011 from the dipolar fields between the atoms (without a sample's shape). Half the change in each element's spin–orbit energy is La −0.0205, Co −0.0058, Si −0.0009, B −0.0001. That splits what two elements cause together equally between them, and would add up to the first part if second order were exact.", "Orbital moments are means over a site's atoms, projected on orthogonalised (Löwdin) atomic orbitals, in second variation, and positive where parallel to the atom's spin.", "The dipolar part is summed over the spin density of the run without spin–orbit coupling. It leaves out each atom's field on itself, taking an atom to be all the points that lie nearest to it. With touching spheres as the atoms, it would be −0.0010 meV per magnetic atom, in place of −0.0011.", "In its projected form, r²SCAN sees the spin density only along the direction that is being tested, so a tilt of the spins away from that direction has no exchange field. Symmetry lets the spins cant when they lie along some of these directions. The projected form leaves out the energy of that canting, which can exceed the whole anisotropy, and reverse its sign.", "The finest k-mesh has 1,176 points. The directions' energies are summed on it by tetrahedra, which have no smearing but converge more slowly with the k-mesh. The density, the spin and orbital moments and the elements' shares have a Gaussian smearing of 0.1 eV. The PAW data and the cutoff, of 561 eV, are the defaults of the DFT code.", "The remaining notes are on the crystal's structure and ground state.", "DFT often gives a metal weak moments that the real one lacks, so this one's may not be real."]}, "run_times": {"this_property": ["r²SCAN single point (24 atoms, 147 k-points, spin-polarised): 25 s on 4 vCPUs (Intel Xeon).", "NumPy and SciPy, dipolar sum over the spin density: 10 s on 4 vCPUs (Intel Xeon).", "r²SCAN single point with force-theorem magnetic anisotropy, continued from the converged state (24 atoms, 147 k-points, 1,176-point k-mesh for the non-self-consistent bands, spin-polarised): 5.8 min on 4 vCPUs (Intel Xeon).", "Together these used 25 vCPU-minutes."]}}